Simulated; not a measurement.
{"formula": "IrPdAl2", "space_group": "P4/mmm", "property": "Mössbauer parameters", "of": {"nucleus": "193Ir"}, "method": {"name": "r²SCAN", "program": "dft", "known_error": "These runs use's own PAW data, which differ from the ground state's."}, "notes": ["Spin–orbit coupling is left out, which can move the gradients at and beside Ir. In our tests it moved some heavy elements' by next to nothing, and Bi's in Bi₂Se₃ by over half."], "structure": {"cell": {"a": 4.336, "c": 2.938}, "sites": [["Ir", "1a", 0, 0, 0], ["Pd", "1c", 0.5, 0.5, 0], ["Al", "2e", 0, 0.5, 0.5]], "relaxed_in": "r²SCAN", "starting_structure": "a calculated one from the Alexandria database"}, "values": {"sites": {"Ir": {"isomer_shift_mm_per_s": -0.21, "quadrupole_splitting_mm_per_s": -1.55, "Vzz_1e21_V_per_m2": -10.1, "asymmetry": 0, "Vzz_axis": "along c"}}}, "ground_state": {"method": "r²SCAN", "program": "dft", "energy_above_hull_meV_per_atom": 50, "magnetic_order": "none"}, "notes_on_the_results": {"notes": ["The parameters are for atoms at rest. Velocities are for the γ ray of 73 keV. The splitting has the sign of eQVzz, for the ground level's tabulated quadrupole moment Q of +751 mb (Stone, IAEA, INDC(NDS)-0833, 2021).", "By Löwdin's projections in the DFT code, Ir's d orbitals hold 8.22 electrons, and dxy + dx²−y² − (dxz + dyz)/2 − dz² is +0.06, with z along the axis of Vzz. These counts move charge from anions to cations, so they compare only between sites with like neighbours, and to about 0.03 electron. A positive imbalance makes Vzz more positive, but uneven p orbitals, which aren't counted, often outweigh it.", "The isomer shift is against Ir metal, from the density at the nucleus by a straight line that is fitted to the measured shifts of 7 sites. So few sites make the known error itself unsure, and five of them are complex ions, which we calculated in salts of our own choice."]}, "run_times": {"this_property": ["r²SCAN single point with electric field gradients (4 atoms, 17,496 k-points): 83 s on 4 vCPUs (Intel Xeon).", "r²SCAN single point with electric field gradients on a coarser k-mesh as a check (4 atoms, 7,056 k-points): 33 s on 4 vCPUs (Intel Xeon).", "r²SCAN single point (4 atoms, 3,630 k-points): 12 s on 4 vCPUs (AMD EPYC).", "Together these used 8.5 vCPU-minutes."]}}